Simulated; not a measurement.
{"fragment": "Co(PF3)2", "formula": "CoP2F6", "face": "CoSi(100)", "about": "Part of a network of reactions for the thermal atomic layer deposition of CoSi on itself. The slab was cut from the crystal at rev-vdW-DF2's lattice (a = 4.419 Å), and is 7.5 Å thick, with its lowest 50% of atoms held and Co and Si outermost. In rev-vdW-DF2 it had the lowest surface energy, by only 1 to 3%, of 29 endings of 6 low-index faces that aren't polar, each in its smallest cell, at chemical potentials midway between those of the film's equilibria with its two neighbouring solids. In rev-vdW-DF2's tests of this slab with Cl, CO and an adatom, a finer k-mesh than the energies' moved an energy of adsorption by up to 0.008 eV (0.5%), a wider cell (where the site was the same) by 0.005 eV (0.3%), and more held layers by 0.01 eV (0.7%), where the percentages are of those energies' mean size. The clean slab has no moment in rev-vdW-DF2, but r²SCAN+rVV10 has a magnetic state that is 20 meV an atom lower, which isn't used.", "method": "Plane-wave PAW DFT. rev-vdW-DF2 made the structures and vibrations, from starts that learned potentials proposed, and r²SCAN+rVV10, optB88-vdW and RPBE are single points on those structures. optB88-vdW is close kin to rev-vdW-DF2, so their agreement shows little, and RPBE has no dispersion, so it binds large fragments too weakly. A star marks what is adsorbed. Each fragment is alone in its cell on a clean face, where a film that grows is crowded and rough. Energies are electronic, with no zero-point energy unless they say so. The slab is Co48Si48, with its lowest 48 atoms held, in a cell of 1.17 nm² by 25 Å, with a dipole correction. Its k-mesh is 2×2 shifted for structures and 3×3 for energies, which are extrapolated from a Gaussian smearing of 0.2 eV. Each energy had a search for lower electronic states. rev-vdW-DF2's also tested for a magnet, and the other methods have spin only where it found one. Free molecules and solids were relaxed in rev-vdW-DF2 too, in cells and meshes of their own, and each method has one cutoff for them and the slab. Atoms count as bonded within 1.22 times the sum of their covalent radii plus 0.1 Å, and hollows of different stacking aren't told apart. Wavenumbers are with the slab held still, so by the reduced mass the stretch of a bond to one of its atoms is too low, by up to about half where that atom is much the lighter.", "search": "The learned potential PET-MAD relaxed 112 starts, which were made by docking it at random sites. It then tried 96 changes to the lowest. Another learned potential relaxed 144 more starts. DFT relaxed 6 of the proposed structures.", "known_errors": ["Against 9 binding energies of H, O and small molecules on Ru, Rh and Ir, derived from measurements, the mean absolute error was 0.33 eV (29% of the mean size) in rev-vdW-DF2, 0.49 (43%) in r²SCAN+rVV10, 0.33 (29%) in optB88-vdW and 0.29 (25%) in RPBE. In rev-vdW-DF2, all of them were too strong. RPBE's error is mostly that of NH₃ and two alkanes, which it binds too weakly or not at all. In rev-vdW-DF2, 7 differences between them of over 0.2 eV (0.61 on average) were 25% off, and 100% had the right sign. So rev-vdW-DF2 missed our pass mark (0.2 eV and 25%, with differences under 50% off and 85% right in sign). Trends between faces are barely tested. No measured case had a halogen, a precursor or a large ligand, or was on Mo or a compound.", "In all 26 whole reactions that were checked against tabulated enthalpies (of metal halides, carbonyls and RuO₄), all four methods put the way from the gaseous precursor to the film too far uphill, by a mean 1.6 to 1.9 eV a molecule (47% to 57% of the mean size). Their spread doesn't show this error, and how it's shared among the steps is unknown.", "A random 75 early fragments were searched again, about three times as hard and from another seed. In rev-vdW-DF2 that found a state over 0.1 eV lower (3% of a mean formation energy) in 6 of them, by at most 0.8 eV. The larger ones among them had had about 50 to 65 starts on PET-MAD, where later ones have 112."], "first_starts_that_became_something_else_on_PET-MAD": {"Co(PF2)(PF3)* + F*": 14, "Co(PF3)* + PF3*": 12, "Co(PF2)F(PF3)*": 11, "Co(PF2)2* + 2 F*": 4, "others": 2}, "formation_energy_eV": {"reaction": "Co(solid) + 6 HF(g) + 2 PH3(g) → Co(PF3)2* + 6 H2(g)", "rev-vdW-DF2": -5.38, "optB88-vdW": -5.66, "RPBE": -3.48, "range": "2.18 eV, 45% of their mean size (0.28 eV without RPBE)", "signs": "agree"}, "in_rev-vdW-DF2": {"bonded": "Co to 3 Co and 2 Si; P to 1 Co (×2)", "bonds_to_the_slab_Å": {"Co1–Si(s)": [2.17, 2.18], "Co1–Co(s)": [2.54, 2.59, 2.72], "P3–Co(s)": [2.04], "P7–Co(s)": [2.05]}, "own_bonds_Å": {"Co1–P3": 2.73, "F2–P3": 1.64, "P3–F4": 1.58, "P3–F5": 1.58, "F6–P7": 1.59, "P7–F8": 1.61, "P7–F9": 1.58}, "bader_charge_e": -0.45, "bader_charges_e": {"Co1": -0.13, "F2": -0.79, "P3": 2.23, "F4": -0.8, "F5": -0.79, "F6": -0.8, "P7": 2.23, "F8": -0.8, "F9": -0.8}, "work_function_eV": {"clean": 4.79, "with_it": 5.11}, "d_band_centre_of_the_bonded_atoms_when_clean_eV": -1.15, "moment_of_the_cell_μB": 1.25, "largest_move_of_a_slab_atom_Å": 0.2, "wavenumbers_cm-1": "32 42 44 50 62 66 133 178 182 194 198 198 205 209 235 332 333 351 353 481 490 680 749 797 806 812 822", "poses_and_their_eV_above_it_on_the_structures_mesh": [["Co to 3 Co and 2 Si; P to 1 Co (×2)", 0.0], ["Co to 2 Co and 2 Si; P to 1 Co", 0.27], ["Co to 2 Co and 2 Si", 0.27]], "structure_Å": "Co1 0.00 0.00 1.11; F2 1.26 0.11 3.04; P3 2.37 0.91 2.13; F4 2.17 2.30 2.84; F5 3.62 0.43 2.97; F6 -1.99 -3.50 2.87; P7 -1.00 -2.47 2.17; F8 -1.48 -1.19 3.03; F9 0.28 -2.81 3.04; Co(s) -1.58 0.14 -0.87; Si(s) 0.60 -0.83 -0.79; Si(s) 0.00 1.91 0.06; Co(s) -0.93 -2.36 0.13; Co(s) 2.27 0.72 0.10"}, "doubts": ["Some of these results are doubtful; see the notes after them."], "notes_on_the_results": {"doubts": ["It has a moment, but r²SCAN+rVV10 would make the whole slab a magnet. So that method ran without spin, and its energy includes rev-vdW-DF2's change with spin, of -0.09 eV.", "It is 0.27 eV higher in rev-vdW-DF2 in the lowest pose found with no bond past the usual limit.", "The solid metal has r²SCAN+rVV10's own change with spin, which is larger than rev-vdW-DF2's. So no energy against it is given in that method where the surface takes rev-vdW-DF2's.", "In DFT 1 of its 6 starts didn't stay whole, and the lowest of those became Co(PF3)* + PF3*, so this minimum may be a high and short-lived one, whose energy is no guide to how strongly the face binds it."]}, "run_times": ["a search for a fragment's poses with the learned potential PET-MAD (105 atoms): 1,147 s on 16 vCPUs (Intel Xeon).", "relaxations with a learned potential, and not DFT (105 atoms): 24 s on one shared H100.", "rev-vdW-DF2 relaxation of a slab, 7 runs (96 to 105 atoms): 26 to 1,232 s each on 16 vCPUs (AMD EPYC, Intel Xeon).", "rev-vdW-DF2 single point on a slab, with a search for lower electronic states, 3 runs (96 to 105 atoms): 18 to 381 s each on 16 vCPUs (AMD EPYC, Intel Xeon).", "r²SCAN+rVV10 single point on a slab, with a search for lower electronic states, 2 runs (96 to 105 atoms): 173 to 451 s each on 16 vCPUs (AMD EPYC, Intel Xeon).", "optB88-vdW single point on a slab, with a search for lower electronic states (96 atoms): 42 s on 16 vCPUs (AMD EPYC).", "RPBE single point on a slab, with a search for lower electronic states (96 atoms): 36 s on 16 vCPUs (AMD EPYC).", "rev-vdW-DF2 single point on a slab, with a search for lower electronic states (105 atoms): 476 s on 32 vCPUs (AMD EPYC).", "rev-vdW-DF2 force constants of an adsorbate by finite differences in the DFT code, 2 runs (105 atoms): 622 to 1,871 s each on 16 vCPUs (AMD EPYC, Intel Xeon).", "optB88-vdW single point on a slab, with a search for lower electronic states (105 atoms): 1,989 s on 32 vCPUs (Intel Xeon).", "RPBE single point on a slab, with a search for lower electronic states (105 atoms): 1,016 s on 32 vCPUs (AMD EPYC)."]}